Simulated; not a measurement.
{"fragment": "NH2", "formula": "H2N", "covered_by": "N(CH3)2*, 4 in the cell, or 3.6 a nm²", "face": "Mo(321)", "about": "Part of a network of reactions for the thermal atomic layer deposition of Mo on itself. The slab was cut from the crystal at rev-vdW-DF2's lattice (a = 3.149 Å), and is 8.2 Å thick, with its lowest 45% of atoms held. It has narrow (110) terraces, between close-packed steps. In rev-vdW-DF2's tests of this slab with Cl, CO and an adatom, a finer k-mesh than the energies' moved an energy of adsorption by up to 0.02 eV (0.9%), a wider cell (where the site was the same) by 0.010 eV (0.5%), and more held layers by 0.007 eV (0.4%), where the percentages are of those energies' mean size.", "method": "Plane-wave PAW DFT in our DFT code. rev-vdW-DF2 made the structures and vibrations, from starts that learned potentials proposed, and r²SCAN+rVV10, optB88-vdW and RPBE are single points on those structures. optB88-vdW is close kin to rev-vdW-DF2, so their agreement shows little. RPBE has no dispersion, so it binds large fragments too weakly, to the slab and to each other. A star marks what is adsorbed. Energies are electronic, with no zero-point energy unless they say so. PET-MAD ran with D3 dispersion. The slab is Mo66, with its lowest 30 atoms held, in a cell of 1.11 nm² by 25 Å, with a dipole correction. Its k-mesh is 2×2 shifted for structures and 3×3 for energies, which are extrapolated from a Gaussian smearing of 0.2 eV. Each energy had a search for lower electronic states. rev-vdW-DF2's also tested for a magnet, and the other methods have spin only where it found one. In a bond or a structure the slab's atoms are marked (s) and the layer's (l), and z is from the slab's highest atom under the layer alone. Atoms count as bonded within 1.22 times the sum of their covalent radii plus 0.1 Å, and hollows of different stacking aren't told apart. Wavenumbers are with the slab held still, so by the reduced mass the stretch of a bond to one of its atoms is too low, by up to about half where that atom is much the lighter. The layer is held still too, so the stretch of a heavy atom's bond to one of its light atoms can be several times too low. The layer's copies are spectators, and whatever the equation names is added to them. Every structure has that same count, which stay whole on the slab but are arranged anew, and its energy is taken against the layer alone, as its own search arranged it, which needn't be the lowest way. What is added can squeeze the spectators into the rest of a small cell, which can cost more than on a wide face at this coverage. Only a metal atom that is added, bare or in a complex, may bond to spectators, and not if one of its ligands is their like. Any other bond to one counts as another species, and so as another step. Whether such a layer would form, or last at a process's temperature, isn't tested here.", "the_layer_alone_in_rev-vdW-DF2": {"copies_by_their_bonds": {"N to 2 Mo": 4}}, "known_errors": ["Against 9 binding energies of H, O and small molecules on Ru, Rh and Ir, derived from measurements, the mean absolute error was 0.33 eV (29% of the mean size) in rev-vdW-DF2, 0.49 (43%) in r²SCAN+rVV10, 0.33 (29%) in optB88-vdW and 0.29 (25%) in RPBE. In rev-vdW-DF2, all of them were too strong. RPBE's error is mostly that of NH₃ and two alkanes, which it binds too weakly or not at all. In rev-vdW-DF2, 7 differences between them of over 0.2 eV (0.61 on average) were 25% off, and 100% had the right sign. So rev-vdW-DF2 missed our pass mark (0.2 eV and 25%, with differences under 50% off and 85% right in sign). Trends between faces are barely tested. No measured case had a halogen, a precursor or a large ligand, or was on Mo or a compound.", "That check is of clean faces. Among spectators only two values were checked, water's binding among O on Ru and CO's barrier to burning among O on Rh (with 0.44 of a layer, against the measured 0.5), and the mean absolute error was 0.18 eV (20% of the mean size) in rev-vdW-DF2, 0.33 (37%) in r²SCAN+rVV10, 0.18 (21%) in optB88-vdW and 0.27 (30%) in RPBE. These are too few for a pass.", "A lower arrangement may exist. A fragment that is no step's reactant has seldom had such a start.", "Of 161 random states and tops on covered faces, a search twice as long from another seed found one lower by over 0.1 eV for 29 (18%), by 1.12 eV at most, and only a higher one for 25. It found one for 1 of the 2 that had none.", "In 14 random cases with no spin in the narrower cells, VASP's r²SCAN+rVV10 gave the saddles' heights over their two ends within 0.008 eV of this program's on average (1.0% of their mean size), and 0.04 eV at worst."], "search": "The learned potential PET-MAD relaxed 68 starts, and then 32 changes to the lowest. Some were set aside, as a spectator broke up (8 starts). Another learned potential relaxed the lowest again. DFT relaxed 4 of the proposed structures.", "reaction": "NH3(g) → NH2* + 0.5 H2(g)", "its_energy_eV": {"covered": {"rev-vdW-DF2": -1.21, "r²SCAN+rVV10": -1.39, "optB88-vdW": -1.22, "RPBE": -0.47, "range": "0.92 eV, 86% of their mean size (0.18 eV without RPBE)", "signs": "agree"}, "clean": {"rev-vdW-DF2": -1.72, "r²SCAN+rVV10": -1.87, "optB88-vdW": -1.75, "RPBE": -1.31}}, "rise_from_the_clean_face_eV": {"rev-vdW-DF2": 0.51, "r²SCAN+rVV10": 0.47, "optB88-vdW": 0.53, "RPBE": 0.85, "range": "0.38 eV, 64% of their mean size (0.06 eV without RPBE)", "signs": "agree"}, "in_rev-vdW-DF2": {"bonded": "N to 2 Mo", "bonded_on_the_clean_face": "N to 2 Mo", "bonds_to_the_slab_Å": {"N1–Mo(s)": [2.11, 2.12]}, "own_bonds_Å": {"N1–H2": 1.03, "N1–H3": 1.03}, "bader_charge_e": -0.49, "bader_charges_e": {"N1": -1.16, "H2": 0.36, "H3": 0.32}, "work_function_eV": {"the_layer_alone": 3.26, "with_it": 3.13}, "wavenumbers_cm-1": "153 448 513 572 670 774 1462 3297 3382", "to_the_nearest_spectators_Å": ["N1–N(l) 2.82", "N1–N(l) 2.83", "H2–H(l) 3.88"], "structure_Å": "N1 0.00 0.00 1.38; H2 0.66 0.77 1.53; H3 -0.32 -0.33 2.30; Mo(s) -1.46 0.50 -0.09; Mo(s) 0.64 -1.37 -0.09; N(l) 1.59 -2.32 1.61; N(l) -2.47 1.36 1.61; H(l) 4.21 2.18 2.21"}, "run_times": ["a search for a fragment's layers with the learned potential PET-MAD (156 atoms): 4,475 s on 16 vCPUs (AMD EPYC).", "anneals by molecular dynamics, and relaxations with a learned potential, and not DFT (102 atoms): 119 s on one shared H100.", "relaxations with a learned potential, and not DFT, 2 runs (102 to 105 atoms): 1 to 2 s each on one shared H100.", "rev-vdW-DF2 relaxation of a slab in our DFT code, 8 runs (102 to 105 atoms): 129 to 351 s each on 16 vCPUs (AMD EPYC, Intel Xeon).", "rev-vdW-DF2 single point on a slab in our DFT code, with a search for lower electronic states, 3 runs (102 to 105 atoms): 28 to 530 s each on 16 vCPUs (AMD EPYC).", "a search for a fragment's poses with the learned potential PET-MAD (69 atoms): 84 s on 16 vCPUs (AMD EPYC).", "a search for a fragment's poses among spectators with the learned potential PET-MAD (105 atoms): 481 s on 16 vCPUs (Intel Xeon).", "r²SCAN+rVV10 single point on a slab in our DFT code, with a search for lower electronic states, 2 runs (102 to 105 atoms): 228 to 231 s each on 16 vCPUs (AMD EPYC, Intel Xeon).", "optB88-vdW single point on a slab in our DFT code, with a search for lower electronic states, 2 runs (102 to 105 atoms): 91 to 95 s each on 16 vCPUs (AMD EPYC).", "RPBE single point on a slab in our DFT code, with a search for lower electronic states, 2 runs (102 to 105 atoms): 51 to 81 s each on 16 vCPUs (AMD EPYC).", "rev-vdW-DF2 force constants of an adsorbate by finite differences in our DFT code (105 atoms): 250 s on 16 vCPUs (AMD EPYC)."]}